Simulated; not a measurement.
{"formula": "Bi2O2Te", "space_group": "I4/mmm", "property": "surface energy and band edges", "of": {"face": "(1 0 3)", "termination": "O, with Bi at 0.62 Å beneath it as cut"}, "method": {"name": "r²SCAN on a slab, with HSE06 for the band edges that are marked so", "program": "dft", "known_error": "In our tests on ten faces, ionisation energies were on average 0.4 eV off in HSE06 and 0.8 in r²SCAN, and up to 1.1 and 1.7 too low (MgO), and seven faces' affinities 0.3 and 0.4 eV off on average, and up to 0.9 and 1.2; the surface energy is untested."}, "notes": ["The cut breaks 11.5 Bi–Te (3.44 Å) and 5.7 Bi–O (2.34 Å) bonds per nm², for the two new faces together.", "The slab is bare and stoichiometric. A learned potential (PET-OMat) chose its cut and starting positions, from which r²SCAN relaxed it, with its middle held. A reconstruction may have been missed.", "The remaining notes are on the crystal's structure and ground state.", "Without spin–orbit coupling, the gap in r²SCAN of a compound of Pb, Bi or Po can be far wider than the real one, as it is in PbTe and Bi₂Te₃.", "With spin–orbit coupling a gap in r²SCAN is usually too narrow, so it needn't be nearer the real one than the gap without."], "caution": "Some of these results are doubtful; see the notes after them.", "structure": {"cell": {"a": 3.989, "c": 12.79}, "sites": [["Bi", "4e", 0, 0, 0.3458], ["O", "4d", 0, 0.5, 0.25], ["Te", "2a", 0, 0, 0]], "relaxed_in": "r²SCAN", "starting_structure": "a calculated one from the Materials Project", "slab": {"atoms": 35, "thickness_A": 20.4, "surface_cell": {"a": 3.99, "b": 8.98, "gamma": 102.8}}}, "values": {"surface_energy_J_per_m2": 0.44, "ionisation_energy_eV": 4.34, "electron_affinity_eV": 4.21, "ionisation_energy_hse06_eV": 4.44, "electron_affinity_hse06_eV": 4.15, "gap_at_face_eV": 0.13, "tensile_surface_stress_averaged_over_directions_N_per_m": -0.3, "outer_atoms_move_out_from_slab_middle_A": {"O": -0.19}}, "ground_state": {"method": "r²SCAN", "program": "dft", "energy_above_hull_meV_per_atom": 0, "magnetic_order": "none"}, "notes_on_the_results": {"notes": ["The surface stress isn't converged with thickness: a thinner slab gives -0.6 N/m.", "The values leave out spin–orbit coupling, which takes the crystal's gap from 0.13 to 0.00 eV, and can move both band edges. If it inverts the bands, the real face may have states that cross the gap."]}, "run_times": {"this_property": ["The learned potential PET-OMat, first guess at the structure, which DFT may not use (5 atoms): 9 s on 4 vCPUs (AMD EPYC).", "The learned potential PET-OMat, screening and relaxations of candidate slabs, 3 runs (at most 128 atoms): from 37 s (1 face) to 2.6 min (12 faces) on 16 vCPUs (AMD EPYC), summing to 4.0 min.", "r²SCAN relaxation in a fixed cell, 8 runs (cell with vacuum): from 29 s (20 atoms, 18 k-points, 6 steps) to 3.1 min (60 atoms, 12 k-points, 4 steps) on 16 vCPUs, summing to 13 min.", "r²SCAN single point, 8 runs (cell with vacuum): from 12 s (20 atoms, 64 k-points) to 4.7 min (60 atoms, 20 k-points) on 16 vCPUs, summing to 8.3 min.", "r²SCAN single point, 8 runs: from 10 s (5 atoms, 576 k-points) to 78 s (20 atoms, 32 k-points, cell with vacuum) on 4 vCPUs, summing to 5.1 min.", "r²SCAN single point with band energies, 4 runs (cell with vacuum): from 40 s (30 atoms, 64 k-points, bands at 32 k-points) to 2.7 min (35 atoms, 32 k-points, bands at 35 k-points) on 16 vCPUs (AMD EPYC), summing to 7.1 min.", "r²SCAN single point with band energies, 2 runs (5 atoms, bands at 1 k-point): 2 s (147 k-points) and 3 s (243 k-points) on 4 vCPUs (AMD EPYC).", "HSE06 single point with band energies (5 atoms, 147 k-points, bands at 4 k-points): 21 s on 16 vCPUs (AMD EPYC).", "HSE06 single point, 4 runs (cell with vacuum): from 2.4 min (20 atoms, 15 k-points) to 24 min (40 atoms, 9 k-points) on 16 vCPUs (AMD EPYC), summing to 35 min.", "Together these used 19 vCPU-hours.", "These runs were for 4 cuts of its faces together."]}}